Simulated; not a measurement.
{"property": "core-level binding energies and their shifts (XPS)", "surface": "amorphous Si₃N₄ with 4.3 NH₂ and 4.3 NH per nm²", "species": "Sn(NMe2)4 (tetrakis(dimethylamido)tin), adsorbed whole. 1 of its N is bonded to 1 Si of the surface; its Sn is bonded to 1 N of the surface. It accepts 1 hydrogen bond. Within the slab 2 Si–N bonds opened and 1 Si–N bond formed.", "structure_from": "r²SCAN+rVV10 in our DFT code relaxed it, after a search with a learned potential. It's the lowest structure found in which the adsorbate stays whole, and its reactions, which may lead lower, weren't searched for. In that functional it lies at -1.69 eV from the clean slab and the free adsorbate.", "series": ["Core levels after adsorption of the compounds M(NMe2)4 on amorphous Si₃N₄ with 4.3 NH₂ and 4.3 NH per nm², changing the central atom M"], "slab": "The slab was cut from a glass that learned NEP potentials quenched from the melt, and that r²SCAN+rVV10 relaxed to zero stress. Its lower part is held, and the cut bonds there are capped with H. The learned PET-MAD-S 1.6 annealed both the glass and the slab's top, and r²SCAN+rVV10 then chose among several forms. Here its cell has 31 Si, 50 N, 52 H, Sn and 8 C in all, on 1.16 nm², which makes 0.86 of the added species per nm². This is one patch of 1.2 nm² of one glass, whose sites differ from each other and from other patches'. Its top has tetrahedra that share an edge, which may be unusually reactive. The clean face is metastable, as a rearranged form of a slab of 105 atoms lies about 2.9 eV lower in r²SCAN+rVV10.", "definition": "A binding energy is the energy that takes one electron out of that atom's core shell, with the other electrons relaxed and the nuclei held, as in the main line of an X-ray photoelectron spectrum (XPS). It counts from the clean face's vacuum level, with the substrate's own lines held where they are on the clean face, as spectra are aligned in practice. A measured spectrum counts from the sample's Fermi level, and so lies several eV lower, so it's the distances between the lines here, the substrate's included, that compare with one. A shift is this line less the other, so that a positive one is a higher binding energy. Its initial-state part is the change in the depth of the shell's Kohn–Sham level without a hole, and its final-state part is the rest, which is negative where the hole is better screened. Satellites, multiplets and vibrations are left out.", "method": "Plane-wave PAW DFT in VASP 6.6.1, in r²SCAN, HSE06 and PBEsol, all on that one structure, with a cutoff of 450 eV, real-space projectors, Gaussian smearing of 0.05 eV, the Γ point, and the Coulomb kernel cut off across the vacuum. The PAW files are Si_GW, N_GW, H, Sn_d and C. Each energy is the difference of two self-consistent total energies, with and without the hole (ΔSCF). The hole is spherical and has no spin, and the rest of the core is frozen. The runs have no spin. The electron leaves the slab. Our own classical correction turns the thin slab, with a hole in every cell, into a thick solid with one hole. It treats the hole as a charge in a layered dielectric (after Komsa and Pasquarello, Phys. Rev. Lett. 110, 095505, 2013), whose permittivity is the slab's own answer to a field in r²SCAN. With a hole the bands' fillings are held, with few or no empty bands, so VASP's warnings of too few bands and of their order are expected. The energy is minimised until a step gains under 3 meV, or for at most 16 steps (twice, if those still gain over 30), in PBEsol from the ground state's orbitals, and then in each other functional from the last one's. That aims at the state which grows out of the ground state, though where the hole pulls an empty level down, electrons can drift into it. Charges are Bader's, from critic2, and count the hole's own. They're only a rough guide to a shift, since a hole makes its atom's basin swell, and the border between two atoms of one element moves easily. So a species' gain of Bader electrons overstates what the hole draws from the slab, most of all where its atom is bonded to the surface. A bond here is a distance within about 0.4 Å of the sum of two covalent radii.", "scale": "The calculation gives only differences, so each functional is made to match one measured line of each element, which no shift depends on: Sn 3d5/2 at 484.9 eV from the Fermi level in white tin (as given by the X-Ray Data Booklet), with HSE06 made to match r²SCAN on SnMe4 gas instead; N 1s at 405.52 eV in NH3 gas (as given by Jana and Herbert, 2023); C 1s at 290.84 eV in CH4 gas (as given by Wang and Chong, 2025); Si 2p3/2 at 107.1 eV in SiH4 gas (our estimate from the 107.3 eV that Ozaki et al., 2016 give for Si 2p, which we take for the doublet's centre). ", "known_errors": "Our lab check was on OH, water and small molecules on oxides, half of them on TiO₂. r²SCAN missed 14 measured shifts between two lines of one element in one sample by 0.30 eV on average, or 11% of their mean size (HSE06 by 0.31 eV and PBEsol by 0.29 eV), and by 1.1 at most, and had the right sign in 14 of the 14 of 0.2 eV or more. It missed 4 distances between lines of unlike elements by 0.34 eV on average, or 0.16% (HSE06 by 0.26 eV and PBEsol by 0.53 eV), and by 0.5 at most. That met our own marks. It had no case like this one, with such a species on this sort of substrate, so these values' errors may be larger. The scale of Sn is set in a metallic crystal, and carries over to other materials less well. On such scales r²SCAN's binding energies of gases were off from measurements by -0.1 to +0.1 eV for Sn, -1.2 to -0.3 eV for Ti, -1.1 to -0.3 eV for Cr, +0.3 to +0.4 eV for Fe and +0.2 to +0.9 eV for Co (at most 0.3%), and no other element was tested. A distance between such a line and another element's has that error too, and shifts between like compounds should be surer. On the molecules by which we chose the PAW files, r²SCAN's shifts differed on average from those of all-electron PySCF, whose whole core relaxes, by 0.03 eV for Sn (1%; 5 molecules; 0.17 eV in the final-state part alone), 0.04 eV for N (1%; 8 molecules; 0.02 eV in the final-state part alone), 0.05 eV for C (1%; 10 molecules; 0.03 eV in the final-state part alone) and 0.18 eV for Si (7%; 6 molecules; 0.11 eV in the final-state part alone). In tests on a few insulators and semiconductors, a line moved by 0.03 eV on average and 0.16 at most with the holes twice as far apart, at the same coverage (21 holes, in PBEsol); by 0.03 eV on average and 0.10 at most with a thicker slab (9 holes, in PBEsol); by 0.01 eV on average and 0.08 at most with a finer k-mesh (15 holes, in PBEsol); by 0.03 eV on average and 0.13 at most with a cutoff of 600 eV and exact projectors (9 holes, in r²SCAN). Between our thin slabs of one compound, the distance of the substrate's own lines from each other varies by up to about 0.4 eV (0.7 in SrTiO₃). No shift of a surface species from a free molecule was checked against measurements, and such a one also has the error of the face's vacuum level. The lines are for this coverage, and include the field of the species in the other cells. In three PBEsol tests outside metals, a quarter of the coverage moved a line by 0.14 to 0.37 eV, or 14 to 27% of the species' change to the vacuum level. A line also depends on its structure: bonds 0.02 Å shorter moved one molecule's Hf 4f by 0.22 eV.", "doubts_on_the_structure": ["It counts as whole, but has 1 Sn–N bond stretched by over 18%, and so has gone part of the way to a reaction."], "not_calculated": "The lines of 1 further sort of atom in or beside the species.", "substrate": {"about": "Its own lines are of a hole on one atom near the clean slab's middle, which is only 5 Å under its outermost atoms, moved by their initial-state shifts to the mean of that element's atoms there.", "binding_energy_eV": {"Si 2p3/2": {"r²SCAN": 105.23, "HSE06": 105.27, "PBEsol": 105.11}, "N 1s": {"r²SCAN": 401.02, "HSE06": 401.07, "PBEsol": 401.17}}, "standard_deviation_of_those_atoms'_levels_in_r²SCAN_eV": {"Si": 0.29, "N": 0.36}, "electronic_permittivity_in_the_slab's_middle_in_r²SCAN": 4.1, "change_of_the_vacuum_level_from_the_clean_face's_in_r²SCAN_eV": -0.1}, "lines": [{"line": "Sn 3d5/2", "atom": "Sn1", "which_is": "Sn in Sn(NMe2)4, bonded to 4 N, and to N of the surface", "atoms_like_it_with_itself": 1, "bond_lengths_ang": {"N": [2.05, 2.06, 2.06, 2.4], "surface N": [2.25]}, "height_over_the_clean_face's_outermost_heavy_atom_ang": 1.3, "doubt": "Its energy was slow to settle, probably as electrons drifted into a level that the hole pulls down. So every functional's value may include some or all of that transfer, and a measured line may be split, or lie higher. ", "binding_energy_eV": {"r²SCAN": 490.98, "HSE06": 491.16, "PBEsol": 490.72}, "shifts": [{"from": "free Sn(NMe2)4's Sn bonded to 4 N", "eV": {"r²SCAN": -0.5, "HSE06": -0.42, "PBEsol": -0.61}, "initial-state_part_in_r²SCAN_eV": 0.52, "final-state_part_in_r²SCAN_eV": -1.02}], "in_r²SCAN": {"bader_charge_without_and_with_the_hole_e": [2.11, 2.26], "species'_gain_of_bader_electrons_with_the_hole": 0.22, "correction_for_the_hole's_images_already_included_eV": 2.86}}, {"line": "N 1s", "atom": "N2", "which_is": "N in Sn(NMe2)4, bonded to 2 C and Sn, and to Si of the surface", "atoms_like_it_with_itself": 1, "bond_lengths_ang": {"C": [1.48, 1.48], "Sn": [2.4], "surface Si": [1.83]}, "height_over_the_clean_face's_outermost_heavy_atom_ang": 0.3, "binding_energy_eV": {"r²SCAN": 403.61, "HSE06": 403.7, "PBEsol": 403.67}, "shifts": [{"from": "the substrate's own line", "eV": {"r²SCAN": 2.59, "HSE06": 2.63, "PBEsol": 2.5}, "initial-state_part_in_r²SCAN_eV": 2.67, "final-state_part_in_r²SCAN_eV": -0.08}, {"from": "free Sn(NMe2)4's N bonded to 2 C and Sn", "eV": {"r²SCAN": 0.23, "HSE06": 0.26, "PBEsol": 0.12}, "initial-state_part_in_r²SCAN_eV": 1.35, "final-state_part_in_r²SCAN_eV": -1.12}], "in_r²SCAN": {"bader_charge_without_and_with_the_hole_e": [-1.49, -1.32], "species'_gain_of_bader_electrons_with_the_hole": 0.19, "correction_for_the_hole's_images_already_included_eV": 2.74}}, {"line": "C 1s", "atom": "C3", "which_is": "C in Sn(NMe2)4, bonded to 3 H and N", "atoms_like_it_with_itself": 8, "bond_lengths_ang": {"H": [1.09, 1.1, 1.1], "N": [1.46]}, "height_over_the_clean_face's_outermost_heavy_atom_ang": 1.8, "binding_energy_eV": {"r²SCAN": 290.09, "HSE06": 290.13, "PBEsol": 290.02}, "shifts": [{"from": "free Sn(NMe2)4's C bonded to 3 H and N", "eV": {"r²SCAN": -0.87, "HSE06": -0.85, "PBEsol": -0.92}, "initial-state_part_in_r²SCAN_eV": 0.09, "final-state_part_in_r²SCAN_eV": -0.96}], "in_r²SCAN": {"bader_charge_without_and_with_the_hole_e": [0.36, -0.78], "species'_gain_of_bader_electrons_with_the_hole": 0.1, "range_of_the_like_atoms'_initial-state_shifts_from_this_one_eV": [-0.09, 0.25], "correction_for_the_hole's_images_already_included_eV": 2.9}}, {"line": "N 1s", "atom": "N4", "which_is": "N in Sn(NMe2)4, bonded to 2 C and Sn", "atoms_like_it_with_itself": 3, "bond_lengths_ang": {"C": [1.44, 1.45], "Sn": [2.06]}, "height_over_the_clean_face's_outermost_heavy_atom_ang": 3.1, "binding_energy_eV": {"r²SCAN": 402.44, "HSE06": 402.52, "PBEsol": 402.55}, "shifts": [{"from": "the substrate's own line", "eV": {"r²SCAN": 1.42, "HSE06": 1.45, "PBEsol": 1.39}, "initial-state_part_in_r²SCAN_eV": 1.35, "final-state_part_in_r²SCAN_eV": 0.07}, {"from": "free Sn(NMe2)4's N bonded to 2 C and Sn", "eV": {"r²SCAN": -0.94, "HSE06": -0.92, "PBEsol": -0.99}, "initial-state_part_in_r²SCAN_eV": 0.03, "final-state_part_in_r²SCAN_eV": -0.97}], "in_r²SCAN": {"bader_charge_without_and_with_the_hole_e": [-1.28, -1.19], "species'_gain_of_bader_electrons_with_the_hole": 0.14, "range_of_the_like_atoms'_initial-state_shifts_from_this_one_eV": [-0.04, 0.16], "correction_for_the_hole's_images_already_included_eV": 3.01}}, {"line": "Si 2p3/2", "atom": "Si5", "which_is": "surface Si bonded to 3 N, and to N of the species", "atoms_like_it_with_itself": 1, "bond_lengths_ang": {"N": [1.7, 1.72, 1.78], "species N": [1.83]}, "height_over_the_clean_face's_outermost_heavy_atom_ang": -1.4, "binding_energy_eV": {"r²SCAN": 106.11, "HSE06": 106.2, "PBEsol": 105.92}, "shifts": [{"from": "the substrate's own line", "eV": {"r²SCAN": 0.88, "HSE06": 0.93, "PBEsol": 0.82}, "initial-state_part_in_r²SCAN_eV": 0.84, "final-state_part_in_r²SCAN_eV": 0.04}], "in_r²SCAN": {"bader_charge_without_and_with_the_hole_e": [3.05, 2.94], "correction_for_the_hole's_images_already_included_eV": 2.6}}, {"line": "N 1s", "atom": "N6", "which_is": "surface N bonded to 2 H and Si, and to Sn of the species", "atoms_like_it_with_itself": 1, "bond_lengths_ang": {"H": [1.03, 1.05], "Si": [1.78], "species Sn": [2.25]}, "hydrogen_bonds": ["donated to N, 2.01 Å from the H", "donated to N, 1.78 Å from the H"], "height_over_the_clean_face's_outermost_heavy_atom_ang": -0.9, "binding_energy_eV": {"r²SCAN": 402.86, "HSE06": 402.97, "PBEsol": 402.81}, "shifts": [{"from": "the substrate's own line", "eV": {"r²SCAN": 1.85, "HSE06": 1.9, "PBEsol": 1.65}, "initial-state_part_in_r²SCAN_eV": 1.73, "final-state_part_in_r²SCAN_eV": 0.12}], "in_r²SCAN": {"bader_charge_without_and_with_the_hole_e": [-1.7, -1.48], "correction_for_the_hole's_images_already_included_eV": 2.64}}, {"line": "Si 2p3/2", "atom": "Si7", "which_is": "surface Si bonded to 4 N", "atoms_like_it_with_itself": 1, "bond_lengths_ang": {"N": [1.73, 1.73, 1.73, 1.78]}, "height_over_the_clean_face's_outermost_heavy_atom_ang": -3.6, "binding_energy_eV": {"r²SCAN": 105.26, "HSE06": 105.31, "PBEsol": 105.12}, "shifts": [{"from": "the substrate's own line", "eV": {"r²SCAN": 0.03, "HSE06": 0.05, "PBEsol": 0.01}, "initial-state_part_in_r²SCAN_eV": 0.09, "final-state_part_in_r²SCAN_eV": -0.06}], "in_r²SCAN": {"bader_charge_without_and_with_the_hole_e": [3.06, 2.98], "correction_for_the_hole's_images_already_included_eV": 2.43}}, {"line": "N 1s", "atom": "N8", "which_is": "surface N bonded to 3 Si", "atoms_like_it_with_itself": 1, "bond_lengths_ang": {"Si": [1.74, 1.78, 1.81]}, "height_over_the_clean_face's_outermost_heavy_atom_ang": -3.6, "binding_energy_eV": {"r²SCAN": 401.24, "HSE06": 401.3, "PBEsol": 401.34}, "shifts": [{"from": "the substrate's own line", "eV": {"r²SCAN": 0.22, "HSE06": 0.23, "PBEsol": 0.18}, "initial-state_part_in_r²SCAN_eV": 0.48, "final-state_part_in_r²SCAN_eV": -0.26}], "in_r²SCAN": {"bader_charge_without_and_with_the_hole_e": [-2.29, -1.72], "correction_for_the_hole's_images_already_included_eV": 2.42}}], "agreement_of_the_functionals": {"shifts_whose_sign_they_agree_on": 9, "shifts_whose_sign_they_disagree_on": 0, "other_shifts_within_0.1_eV_of_zero_in_one_or_more": 1, "their_mean_span": "0.11 eV, or 12% of the shifts' mean size"}, "clean_face's_top_atoms'_binding_energies_in_r²SCAN_eV": ["N bonded to 2 H and Si, 1.0 Å deep: 402.50", "Si bonded to 4 N, 2.6 Å deep: 105.38", "N bonded to H and 2 Si, 2.2 Å deep: 401.38", "N bonded to 3 Si, 3.2 Å deep: 400.43", "N bonded to 3 Si, 3.0 Å deep: 401.13"], "structure": {"about": "In Å, with z along the outward normal. The atoms with lines are numbered, and the rest of the species and the slab's nearest atoms follow.", "cell_ang": [[10.728, 0.0, 0.0], [0.593, 10.854, 0.0], [0.0, 0.0, 24.0]], "atoms": ["Sn1 0.00 0.00 0.00", "N2 -0.35 -2.16 -0.99", "C3 2.61 1.32 0.45", "N4 -1.00 -0.49 1.74", "Si5 -0.08 -1.60 -2.71", "N6 0.20 0.09 -2.24", "Si7 1.71 -2.29 -4.91", "N8 2.06 -0.55 -4.98", "C -1.75 2.40 -0.84", "N -0.59 1.97 -0.08", "C -0.53 2.69 1.18", "H -1.67 3.46 -1.11", "H -2.69 2.30 -0.26", "H -1.86 1.84 -1.77", "H 0.31 2.36 1.79", "H -1.44 2.58 1.79", "H -0.41 3.77 0.99", "C -0.65 -1.55 2.66", "C -2.40 -0.15 1.82", "H 0.40 -1.81 2.59", "H -1.24 -2.47 2.52", "H -0.83 -1.21 3.69", "H -2.64 0.22 2.83", "H -2.66 0.63 1.11", "H -3.07 -1.01 1.62", "C 2.58 -0.86 1.43", "N 2.01 -0.01 0.40", "H 2.38 -0.50 2.45", "H 2.21 -1.88 1.34", "H 3.67 -0.89 1.30", "H 2.53 1.78 1.45", "H 2.15 1.99 -0.27", "H 3.68 1.25 0.22", "C -1.71 -2.53 -0.56", "C 0.60 -3.18 -0.50", "H -2.45 -1.81 -0.89", "H -1.74 -2.57 0.53", "H -2.00 -3.51 -0.95", "H 1.63 -2.87 -0.71", "H 0.44 -4.14 -1.00", "H 0.46 -3.31 0.57", "H -0.42 0.75 -2.72", "H 1.19 0.42 -2.39", "N 1.29 -2.43 -3.24", "N -1.49 -1.55 -3.70", "N 2.98 -3.11 -5.77", "N 0.41 -2.88 -5.87", "Si 1.54 0.29 -6.41", "Si 3.53 -0.05 -4.04", "H -4.07 2.02 -1.57", "H -1.11 -4.58 -2.58", "H -0.50 -7.25 -2.34", "H 1.55 -3.40 -2.92", "H 3.60 1.08 -2.04", "H 2.85 -0.35 -1.79", "H 0.52 -6.52 -1.30", "H -5.39 -0.04 -1.04", "N -3.79 -2.85 -2.80", "H -5.56 -1.66 -0.68", "N 0.09 -6.43 -2.21", "N 3.08 0.57 -7.18", "H -0.46 0.87 -4.74", "N -5.05 -0.98 -1.22", "Si 0.68 -2.24 -7.46", "N -1.39 -4.32 -3.53"]}, "run_times": ["the ground state of a slab in VASP, in PBEsol and then r²SCAN and then HSE06, with its answer to a field (142 atoms): 598 s on 16 vCPUs (AMD EPYC).", "a core hole of a slab in VASP, in PBEsol and then r²SCAN and then HSE06, 8 runs (142 atoms): 284 to 652 s each on 16 vCPUs (AMD EPYC)."]}